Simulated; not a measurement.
{"formula": "Ba2La2Mn4O11", "space_group": "Cmmm", "property": "band gap and magnetic moments under pressure", "method": {"name": "r²SCAN+U (U = 1.7 eV on Mn), from cells of slightly less and more volume with the shape and atoms relaxed, at 0 K", "program": "dft", "known_error": "In our tests of r²SCAN on nine mostly stiff crystals without moments, the gap's dE/d ln V was on average 1.0 eV from the measured one and its dE/dP 7 meV per GPa, though a soft crystal's error per GPa can be many times that, and those tests say nothing of a magnet's slopes."}, "notes": ["The remaining notes are on the crystal's structure and ground state.", "In our tests on oxides, the gap in r²SCAN with a U missed measured ones by 0.5 eV on average, and was about as often too wide as too narrow.", "r²SCAN+U can choose the wrong magnetic order, or give one to a crystal that really has none."], "caution": "Some of these results are doubtful; see the notes after them.", "structure": {"cell": {"a": 8.209, "b": 15.495, "c": 3.869}, "sites": [["Ba", "4e", 0.25, 0.25, 0], ["La", "4g", 0.2673, 0, 0], ["Mn", "4j", 0, 0.1195, 0.5], ["Mn", "4j", 0, 0.3748, 0.5], ["O", "2c", 0.5, 0, 0.5], ["O", "4i", 0, 0.0945, 0], ["O", "4i", 0, 0.3823, 0], ["O", "4j", 0, 0.2528, 0.5], ["O", "8q", 0.2307, 0.1072, 0.5]], "relaxed_in": "r²SCAN+U (U = 1.7 eV on Mn)", "starting_structure": "a calculated one from the Materials Project"}, "values": {"gap_slope_with_pressure_meV_per_GPa": -9.9, "gap_slope_with_log_volume_eV": 1.43, "least_direct_gap_slope_with_log_volume_eV": -0.35, "log_moment_slope_with_log_volume": 0.21, "hydrostatic_bulk_modulus_GPa": 145}, "ground_state": {"method": "r²SCAN+U", "program": "dft", "energy_above_hull_meV_per_atom": 0, "band_gap_eV": 0.27, "magnetic_order": "antiferromagnetic"}, "notes_on_the_results": {"notes": ["With 1% less and more volume (steps of 0.01 in ln V), and the shape and atoms relaxed, in the same magnetic order, the pressure changes by +1.49 and −1.42 GPa, which is a bulk modulus of 145 GPa. Each 1% of volume changes a by 0.38%, b by 0.38% and c by 0.24%.", "The r²SCAN+U gap changes by −15 meV when squeezed and by +14 meV when stretched, so dE/d ln V is 1.43 eV and dE/dP is −9.9 meV per GPa.", "The least direct gap changes by +3 meV when squeezed and by −4 meV when stretched, so its dE/d ln V is −0.35 eV and its dE/dP is 2.4 meV per GPa.", "The integral of the spin density's size, which is 0.88 μB per atom, changes by −0.21% when squeezed and by +0.21% when stretched, so d ln m/d ln V is 0.21.", "A slope of under 1 eV in the volume is within the method's error, so even its sign is unsure."]}, "run_times": {"this_property": ["r²SCAN+U relaxation in a fixed cell, 6 runs (38 atoms, 80 k-points, spin-polarised): from 29 s (1 step) to 77 s (5 steps) on 16 vCPUs (AMD EPYC), summing to 5.4 min.", "r²SCAN+U single point with band energies, 3 runs (38 atoms, 80 k-points, bands at 89 k-points, spin-polarised): 83 s to 2.8 min each on 16 vCPUs, summing to 6.3 min.", "Together these used 3.1 vCPU-hours."]}}